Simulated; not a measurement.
{"formula": "LaPS4", "space_group": "I4_1/acd", "property": "point defect", "of": {"defect": "interstitial H"}, "method": {"name": "r²SCAN+rVV10 supercell at one k-point, searched from several starting structures in PBEsol, corrected for its size, and set against HSE06's band edges", "program": "VASP 6.6.1, with our DFT code for the band edges and the permittivity, and pydefect 0.10.1 for the correction", "known_error": "This sort of defect wasn't checked systematically, but donors' levels deeper than 0.1 eV were 0.4 eV from measured ones on average, and anion vacancies' 0.6 eV; formation energies were 0.5 eV off for Schottky and Frenkel pairs, nearly all in halides, and a like calculation of neutral oxygen vacancies was 0.8 eV off."}, "notes": ["Charges from +1 to −3 were calculated, in a supercell of 48 atoms whose images lie 11.0 Å apart. There, at one mean-value k-point, away from Γ, VASP relaxed 18 defect structures with PBEsol, and then, with r²SCAN+rVV10, the best at each charge that the defect held. A relaxation stops, often at its first step in the second functional, once it is predicted to gain under 4 meV more in the first or 8 meV in the second, and that gain is counted. One that runs out of steps may have up to 50 meV left. The size correction (after Kumagai and Oba) uses a static permittivity of 9.0 to 10.7 by axis.", "Only its likeliest places were calculated, so a lower one may have been missed. Only the nearest neighbours are listed, so longer bonds may be left out. HSE06 often makes so wide a gap too narrow, by a few tenths of an eV or, in the widest, by over 2 eV, so levels may lie further from one edge or both than is given, and one just inside the true gap may be missed. The edges' error also passes into the formation energies of charged states, and of those with a shallow or localised carrier.", "The remaining notes are on the crystal's structure and ground state.", "The gap in r²SCAN+rVV10 is typically 20 to 30% too narrow, by our tests."], "caution": "Some of these results are doubtful; see the notes after them.", "structure": {"origin_choice": 2, "cell": {"a": 11.003, "c": 19.516}, "sites": [["La", "8a", 0, 0.25, 0.375], ["La", "8b", 0, 0.25, 0.125], ["P", "16e", 0.0363, 0, 0.25], ["S", "32g", 0.0703, 0.0017, 0.8356], ["S", "32g", 0.095, 0.112, 0.0018]], "relaxed_in": "r²SCAN+rVV10", "starting_structure": "a calculated one from the Materials Project"}, "values": {"host_band_gap_eV": 3.54, "stable_charges": [1, -1], "further_charges_may_be_stable": true, "transition_levels": [{"charges": "+1/-1", "above_valence_band_eV": 2.4, "below_conduction_band_eV": 1.14}], "formation_energy_with_fermi_level_at_valence_band_top_eV": {"+1": -0.42, "0": 2.1, "-1": 4.38}, "formation_energy_with_fermi_level_in_mid_gap_eV": 1.35, "growth_for_these_energies": {"favours_the_defect": "most", "chemical_potentials_from_elements_at_0_K_eV": {"H": -0.71}, "in_equilibrium_with": ["H₂ gas at 1000 K and 1 bar"]}, "capture_of_a_carrier": {"charge_before": -1, "captures": "hole", "zero_phonon_line_eV": 2.28, "relaxation_energy_eV": 0.89, "mean_phonon_energy_meV": 31, "huang_rhys_factor": 28.8, "classical_barrier_to_nonradiative_capture_eV": 0.54, "emission_peak_if_radiative_eV": 1.39, "emission_width_at_300_K_eV": 0.54}}, "ground_state": {"method": "r²SCAN+rVV10", "program": "our DFT code", "energy_above_hull_meV_per_atom": 0, "magnetic_order": "none"}, "notes_on_the_results": {"notes": ["Aligned by the mean electrostatic potential, HSE06's valence-band top lies 0.39 eV below r²SCAN+rVV10's, and its conduction-band bottom 0.28 eV above r²SCAN+rVV10's, whose gap is 2.86 eV with the supercell's settings. Unless it is said below, a deep level stays put while those edges move, so its depth changes by that edge's shift.", "The level (+1/−1) takes more than one electron at once (negative U), and there the charge 0 lies 0.12 eV higher.", "At a charge of +1, it has 1 S at 1.40 Å. At a charge of −1, it has 1 S at 1.34 Å, and 2 S atoms have moved 0.7 to 0.8 Å off their sites. At a charge of −3, it has 2 La at 2.26 to 2.35 Å, 4 S at 2.39 to 2.69 Å and 1 P at 2.42 Å.", "At a charge of −1 the defect can capture a hole from the valence-band top, which frees 2.28 eV. The atoms then move, by 5.4 amu^½ Å in mass-weighted distance, and give 0.89 eV to phonons, so the emission peaks at 1.39 eV. Of that relaxation, 0.14 eV is the correction for the cell's size, mostly for the ions' polarisation beyond it. The motion and its forces are only those within the cell. By the forces that set off that motion, the phonons' mean energy is 31 meV, and so the Huang–Rhys factor is 29. That makes the band 0.39 eV wide at half its height in the cold, and 0.54 eV at 300 K. The two states' parabolas cross 0.54 eV up, which is the classical barrier to capture without light. Any error in HSE06's gap passes into these energies. This capture is at the level (0/−1), 2.28 eV above the valence-band top and 1.26 eV below the conduction-band bottom. That isn't among the levels above, since the state at a charge of 0 misses being stable by 0.12 eV where it comes nearest. In that state, with one unpaired electron and 74% of the atoms' spin on one P and two S, it has 1 S at 1.35 Å. Stiff modes rule the phonons' mean energy, so the Huang–Rhys factor is a lower bound. The hole is taken from its band's edge, though by this method it first traps itself in this crystal, by 0.26 eV, which would lower the zero-phonon line by as much. In our tests in GaN, this method's emission peaks were 0.15 to 0.9 eV too low.", "Much of the conduction-band bottom lies on La, whose 4f levels r²SCAN+rVV10 misplaces, so the defect's levels are less sure than usual. In r²SCAN+rVV10 the lowest state at a charge of −1 came from the proton's own structure, and lies 0.07 eV below the best from the other starting structures. From +1 to that state the H stays bonded to S, and one P–S bond lengthens from 2.13 to 2.85 Å.", "A charge more negative than −1 would be unusual for this defect, and isn't counted. Its last electrons may be trapped on the host's atoms beside it. H is bonded at −1 as it is at +1, so it isn't a hydride there, and the two electrons are on the host. Whether a charge more negative than −1 is stable isn't known, since that turns on an energy that this method can't give.", "These numbers aren't settled, and are only for information. With the Fermi level at the valence-band top, the formation energy came out at 7.85 eV at a charge of −2 and 10.98 eV at −3. Counted from the valence-band top, the runs put the level (−1/−3) at 3.30 eV.", "H₂ is taken as no richer than at 1000 K and 1 bar, and all else is at 0 K. Steam and hydrogen's other gaseous compounds are counted only as solids at 0 K, so in a crystal that hydrogen reduces easily the true formation energy is higher. With the Fermi level less than 0.42 eV above the valence-band top its energy is below zero, so it would form until it had pushed the Fermi level back.", "The remaining notes are on the crystal's structure and ground state.", "Learned potentials relaxed some other structures of this formula and put them higher, and DFT didn't calculate them, so one may still be lower."]}, "run_times": {"this_property": ["Our DFT code, r²SCAN single point (48 atoms, 2×2×2 k-mesh): 24 s on 4 vCPUs (AMD EPYC).", "Our DFT code, r²SCAN single point (48 atoms, 32 k-points): 17 s on 16 vCPUs (AMD EPYC).", "Our DFT code, r²SCAN single point with band energies, 4 runs (48 atoms): from 15 s (2×2×2 k-mesh, bands at 11 k-points) to 32 s (2×2×2 k-mesh, bands at 32 k-points) on 16 vCPUs (AMD EPYC), summing to 81 s.", "Our DFT code, HSE06 single point with band energies (48 atoms, 9 k-points, bands at 2 k-points): 6.1 min on 32 vCPUs (AMD EPYC).", "Our DFT code, r²SCAN DFPT Γ-point phonons, permittivity and Born charges with their ground state (48 atoms, 16 k-points, further k-points of its own for the field's response): 2.8 min on 16 vCPUs (AMD EPYC).", "pydefect, finite-size charge corrections, 22 runs: 2 s each on 4 vCPUs (AMD EPYC), summing to 44 s.", "Its runs, timed or not, include those on the perfect crystal, and any on an element, but not those behind its hull of competing phases."]}}